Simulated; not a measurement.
{"formula": "FeRh6Ga", "space_group": "C2/m", "property": "magnetic ground state among collinear orders", "method": {"name": "r²SCAN", "program": "dft", "known_error": "On metals of V to Ni other than oxides and halides in our tests, it told rightly whether a magnet has a net moment or is an antiferromagnet in 82 of 96, made strong magnets' net moments 14% too large on average, and gave moments to 13 of 22 that have no magnetic order. Its competing phases and elements may have used any of our builds. Put on one zero, their energies agreed within 0.13 meV per atom in nine of ten, but about one magnetic run in fifty ended in another state."}, "notes": ["The moments are spins alone, and a site's is that within a sphere whose radius is about 0.4 of its atom's shortest bond.", "A label such as Rh1 counts that element's sites, in the structure's order.", "r²SCAN puts the magnetic metals Cr, Fe and Co too low in energy beside many of their compounds, so one that has been made can seem unstable, most of all where that element is among its competing phases.", "Plain r²SCAN's moments in the antiferromagnetic metals that we tested were about right where the measured ones are large, but 1 to 2 μB too high where those are about 2 μB or less. Plain r²SCAN also gives moments, small or large, to many metals that have no magnetic order."], "caution": "Some of these results are doubtful; see the notes after them.", "structure": {"cell": {"a": 8.401, "b": 3.814, "c": 7.63, "beta": 117.05}, "sites": [["Fe", "2a", 0, 0, 0], ["Rh", "4i", 0.2488, 0, 0.8756], ["Rh", "4i", 0.2506, 0, 0.3739], ["Rh", "4i", 0.4988, 0, 0.7547], ["Ga", "2c", 0, 0, 0.5]], "relaxed_in": "r²SCAN", "starting_structure": "a calculated one from the Alexandria database"}, "values": {"magnetic_order": "antiferromagnetic", "kind_of_order_is_decided_in_this_method": true, "net_moment_μB_per_formula_unit": 0.0, "site_moments_μB": {"Fe": [3.36, -3.36], "Rh1": [0.22, -0.22], "Rh2": [0.06, -0.06], "Rh3": [0.18, -0.18]}, "list_of_orders": [{"order": "the ground state's order (spins opposed in none of the Fe–Fe pairs at 3.81 Å, none at 4.62 Å and half at 7.10 Å)", "energy_meV_per_magnetic_atom": -33}, {"order": "parallel spins", "energy_meV_per_magnetic_atom": 0}, {"order": "spins opposed in none of the Fe–Fe pairs at 3.81 Å, all at 4.62 Å and all at 7.10 Å", "energy_meV_per_magnetic_atom": 2.2}, {"order": "spins opposed in half of the Fe–Fe pairs at 3.81 Å, 1/4 at 4.62 Å and half at 7.10 Å", "energy_meV_per_magnetic_atom": 15.2}, {"order": "spins opposed in all of the Fe–Fe pairs at 3.81 Å, half at 4.62 Å and half at 7.10 Å", "energy_meV_per_magnetic_atom": 45}]}, "ground_state": {"method": "r²SCAN", "program": "dft", "energy_above_hull_meV_per_atom": 55}, "notes_on_the_results": {"notes": ["By their coarse meshes of k-points, the list's energies can be several meV off.", "Spins are parallel out to 4.61 Å, and opposed in half of the Fe–Fe pairs at 7.10 Å and in half at 7.63 Å. The spins form alternating (001) layers, 6.8 Å apart.", "This is the lowest state found from eight collinear starts. The list's distances and energies, per Fe, are from rougher runs with fewer k-points, on the structure relaxed from parallel spins. With the two compared states relaxed and with the full k-points, this state lies 35 meV per Fe below parallel spins. The list leaves out further states, from +23 up."]}}